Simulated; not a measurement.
{"formula": "Rb6MnCl8", "space_group": "Fm-3m", "property": "electric field gradients and quadrupole couplings", "method": {"name": "r²SCAN+U+rVV10 (U = 1.7 eV on Mn)", "program": "dft", "known_error": "In our tests on 74 crystals, none a known magnet or with a U, 83 quadrupole couplings lay typically 10% from the measured ones, but small ones can be far off, and in four salts with nearly degenerate d orbitals Fe's Mössbauer splittings were mostly 1.6 to 3 times too large."}, "notes": ["The gradients are for atoms at rest. Vzz is the tensor's principal value of largest size. A coupling is the size of eQVzz/h, for the isotope's tabulated quadrupole moment Q (Stone, IAEA, INDC(NDS)-0833, 2021). A site's number counts its element's sites in the structure's order.", "The gradients are those of the magnetic state, whose order, uneven filling of the orbitals or slight distortion can give a site a gradient or an asymmetry that the structure's symmetry forbids. Where it makes a site's atoms differ, the largest is given. An NQR line leaves out the hyperfine field of that order, which would split it.", "The remaining notes are on the crystal's structure and ground state.", "In our tests on five chlorides and bromides, the gap in r²SCAN with a U was up to 1.5 eV too narrow.", "r²SCAN+U+rVV10 can choose the wrong magnetic order, or give one to a crystal that really has none."], "caution": "The crystal's structure or ground state is in some doubt; see the notes after the results.", "structure": {"cell": {"a": 12.853}, "sites": [["Rb", "24d", 0, 0.25, 0.25], ["Mn", "4a", 0, 0, 0], ["Cl", "8c", 0.25, 0.25, 0.25], ["Cl", "24e", 0.2021, 0, 0]], "relaxed_in": "r²SCAN+U+rVV10 (U = 1.7 eV on Mn)", "starting_structure": "a guess, made by putting other elements into another crystal's structure, and relaxing or resizing it with learned potentials"}, "values": {"sites": {"Rb": {"Vzz_1e21_V_per_m2": 4.17, "asymmetry": 0.62, "isotope": "87Rb", "quadrupole_coupling_size_MHz": 13.4, "highest_NQR_line_MHz": 7.14}, "Mn": {"Vzz_1e21_V_per_m2": 0.0}, "Cl1": {"Vzz_1e21_V_per_m2": 0.0}, "Cl2": {"Vzz_1e21_V_per_m2": 5.01, "asymmetry": 0.0, "Vzz_axis": "along ⟨100⟩ (towards a neighbouring Mn)", "isotope": "35Cl", "quadrupole_coupling_size_MHz": 9.89, "highest_NQR_line_MHz": 4.94}}}, "ground_state": {"method": "r²SCAN+U+rVV10", "program": "dft", "energy_above_hull_meV_per_atom": 36, "magnetic_order": "ferromagnetic", "kind_of_order_is_decided_in_this_method": false}, "notes_on_the_results": {"notes": ["By Löwdin's projections, Cl2's p orbital along the axis of Vzz holds 1.88 electrons, and the two across it 1.94 each on average. These counts move charge from anions to cations, so they compare only between sites with like neighbours, and to about 0.03 electron. In our tests an imbalance of under 0.2 electron followed the gradient poorly.", "The remaining notes are on the crystal's structure and ground state.", "The magnetic order is undecided, since the lowest states are too close to rank with confidence. The spins lie 9.1 Å or more apart and hardly couple, so they would be paramagnetic at all but the lowest temperatures.", "The gap depends on the order: in r²SCAN+U+rVV10 and on the same k-points, another state, with opposed spins and no net moment, has a gap that is 0.10 eV wider."]}, "run_times": {"this_property": ["r²SCAN+U+rVV10 single point with electric field gradients (15 atoms, 4×4×4 k-mesh, spin-polarised): 53 s on 4 vCPUs (Intel Xeon).", "r²SCAN+U+rVV10 single point (15 atoms, 4×4×4 k-mesh, spin-polarised): 69 s on 4 vCPUs (Intel Xeon).", "Together these used 8.1 vCPU-minutes."]}}